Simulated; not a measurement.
{"reaction": "[RuOF₃(OH)(H₂O)] + HF ⇌ [RuOF₄(H₂O)] + H₂O", "what": "Exchange of hydroxide, oxide or water for HF, to give Ru(VI) with 4 × fluoride, at a net charge of 0", "ligand": {"name": "fluoride", "as_a_neutral_molecule": "HF", "SMILES_without_its_movable_protons,_and_with_its_donors_numbered": "[F-:1]"}, "about": "An equilibrium in water at 25 °C and infinite dilution, of the sort that decides what wet etches, cleans and polishes dissolve and keep in solution. A complex here has one central atom, and is given in its lowest form found, with whatever number of bound waters that has. Ions and ligands are crossed to fill series, so many of these species would really precipitate, polymerise or react further, or form too slowly to be seen, and none of that is considered.", "series": ["Exchange of hydroxide, oxide or water for HF, to give M(VI) with 4 × fluoride, at a net charge of 0", "Exchange of hydroxide, oxide or water for L, with a charge of 0, to give Ru(VI) with 4 × L, at a net charge of 0", "Exchange of hydroxide, oxide or water for HF, to give Ru(VI) with n × fluoride, at a net charge of 0", "Exchange of hydroxide, oxide or water for HF, to give Ru(VI) with 4 × fluoride, at a net charge of q"], "method": {"solvent": "There are two models of the water, both inside a continuum. The fuller one gives each solute 12 explicit outer waters, beyond any that are bound to its centre. The other has no outer waters. The continuum has no hydrogen bonds, and hydrates small or highly charged ions too weakly, so without outer waters a reaction that neutralises charge is often too favourable by many powers of ten.", "structures": "The learned potential OrbMol-v2, with a cheap continuum and corrections from DFT, searched the number of bound waters, the donors, the protons' places, the shape and the conformation. The lowest forms were then relaxed in B3LYP-D4 by PySCF, in C-PCM water with SMD's radii, with def2-SVP on H to F, def2-TZVP on heavier atoms (less the main groups' f functions), and diffuse functions on N, chalcogens and halogens. They were ranked by their free energy in ωB97M-V, the main method, less 8 kJ/mol for each bound water, which is our estimate of its gain from outer waters. The lowest was given outer waters, as were any close second and any likely form with one or two more bound waters, which may last only among outer ones. The lowest of those was then taken, by that method and the potential's vibrations, or by DFT's own where those were in doubt. It's used in every method. The model with no outer waters uses the form from which that cluster was begun, which needn't be its own lowest. Except under its clusters, a species is described below as it is with no outer waters.", "outer_waters": "The learned potential searched about 250 arrangements of the outer waters on that form, and B3LYP-D4 relaxed the whole of the likeliest cluster in which the solute keeps its protons and ligands. Its vibrations are from one-sided differences of DFT's forces, less the potential's estimate of their anharmonic error. A solute X has the chemical potential of X(H₂O)₁₂, less that of (H₂O)₁₂ at a twelfth of the liquid's concentration. One minimum so stands for the liquid's many arrangements. Bound waters may come off as it relaxes, which leaves more than 12 outer ones, and those further ones are subtracted at water's own chemical potential. The solute's conformation isn't searched again among the waters, so it may keep an inner hydrogen bond that they would really open. A free ligand, or an ion with only water's ligands, usually has the mean of two or three independent searches. Any CCSD(T) value with outer waters is ωB97M-V's, plus what CCSD(T) changes in the reaction without them, in which each proton is for this counted as H₃O⁺ less H₂O. There is none if a species has another form among the waters.", "free_energies": "All methods share the terms for nuclear motion: a rigid rotor with B3LYP-D4's unscaled harmonic vibrations, from differences of its forces, with Grimme's free-rotor entropy for modes under about 100 cm⁻¹. Small imaginary wavenumbers, which waters' nearly free turns often give, count as real. The terms include the spin's multiplicity and the symmetry number, which for a complex and its clusters is that of its donors on the nearest ideal polyhedron, halved if it's chiral and its ligand isn't. A linear complex has the whole molecule's, if that is larger. Other forms, conformers and orbital degeneracy aren't counted. Solutes are at 1 mol/L, and water is the pure liquid.", "stand_ins": "So it searched again, with a closed-shell element standing in for the centre, for the outer waters of [RuOF₃(OH)(H₂O)], and for the outer waters of [RuOF₄(H₂O)]. DFT relaxed both results with the real element, and the second was taken if it was clearly lower or a new form.", "energies": "Final energies are single points by PySCF, in the def2-TZVPD basis with density fitting, in SMD's continuum of water at 25 °C, with SMD18's radii for Br and I and at least 2 Å for each metal. Elements past Kr have def2's scalar-relativistic core potentials, and there is no other relativity, no spin–orbit coupling and no counterpoise correction. The second continuum is C-PCM, with 1.2 times the van der Waals radii (1.32 Å for H, and at least 2.4 Å for metals) and no surface tensions. The values in a vacuum are on the same structures. There most ions with two or more negative charges don't bind their last electrons, which only the basis holds in. Open shells are unrestricted. Several fillings of the centre's open shell were tried where its levels lie close.", "water": "With outer waters, a water molecule's chemical potential is the step from (H₂O)₁₂ to (H₂O)₁₃, by the means of about 16 searches of each. Without them, it's that of one molecule in the continuum, at 55.34 mol/L.", "properties": "Charges, spins and Wiberg's bond orders are of ωB97M-V's orbitals in SMD, in intrinsic atomic orbitals that are built on the free atoms' Hartree–Fock orbitals. The frontier levels are that calculation's too, where the lowest empty one is often a diffuse state, and the dipole is about the centre of mass.", "tests": "Of 464 species that were searched again with twice the starts, 13 came out over 14 kJ/mol lower with outer waters, which is 2.5 powers of ten in a constant, and 13 as much higher. The largest fall was 25 kJ/mol. Of 925 searches of outer waters on ions that had several, 1 ended over 25 kJ/mol above their middle one, or the lower of two. Such a stray is left out, but wouldn't be noticed in a complex with a ligand, which nearly always has only one. In 189 reactions with no outer waters, ωB97M-V/def2-QZVPPD was 2.9 kJ/mol from the main method on average (4.2% of their free energies' mean size). In 189 reactions with no outer waters, ωB97M-V by Psi4 was 0.9 kJ/mol from the main method on average (1.3% of their free energies' mean size).", "runs": "The runs below include those on rival forms, whose warnings needn't apply to the forms that are used."}, "doubts": ["Some of these results are doubtful; see the notes after them."], "results": [{"model": "with 12 outer waters", "equation": "[RuOF₃(OH)(H₂O)] + HF ⇌ [RuOF₄(H₂O)] + H₂O", "known_error": "We found too few measured constants of this sort to check it. As a rough guide, this is the check of our binding constants. Against 553 binding constants that were measured, or follow from measured constants, ωB97M-V's values with 12 outer waters were 2.5 powers of ten off on average (50% of their mean size), with a mean error of +1.8.", "scatter": "Independent searches of one solute's outer waters scatter by about 6 kJ/mol, which here is a standard deviation of about 1.5 in the value.", "log₁₀ K of exchange": {"ωB97M-V": -10.3, "PBE0-D3(BJ)": -7.0, "r²SCAN-D4": -5.9}, "agreement": "The 3 methods agree in sign, and span 4.4, or 43% of ωB97M-V's value. They share the structures and the model of the water, whose errors aren't in that spread."}, {"model": "with no outer waters", "equation": "[RuOF₃(OH)(H₂O)] + HF ⇌ [RuOF₄(H₂O)] + H₂O", "known_error": "We found too few measured constants of this sort to check it. As a rough guide, this is the check of our binding constants. Against 553 binding constants that were measured, or follow from measured constants, ωB97M-V's values with no outer waters were 9.3 powers of ten off on average (185% of their mean size), with a mean error of +9.3.", "log₁₀ K of exchange": {"ωB97M-V": -6.9, "PBE0-D3(BJ)": -4.5, "r²SCAN-D4": -2.2, "LC-ωPBE-D3(BJ)": -3.9}, "agreement": "The 4 methods agree in sign, and span 4.7, or 68% of ωB97M-V's value. They share the structures and the model of the water, whose errors aren't in that spread.", "in_another_continuum": {"ωB97M-V in C-PCM": -7.1}}], "free_energy's_parts_kJ_per_mol": {"ωB97M-V energy in a vacuum": 29.0, "ωB97M-V SMD solvation": 5.4, "B3LYP-D4 nuclear motion, with spin and symmetry": 4.7, "total with no outer waters": 39.1, "ωB97M-V change to the model with outer waters": 19.7, "total with 12 outer waters": 58.9}, "species": [{"species": "[RuOF₃(OH)(H₂O)]", "spin": "singlet", "spins_tried": ["triplet", "singlet"], "coordination_number": 6, "shape": "distorted octahedral", "opposite_each_other": ["F and F", "F and OH", "H₂O and O"], "bonds_to_the_centre": [{"donor": "F", "B3LYP-D4_lengths_Å": [1.892, 1.897, 1.92], "ωB97M-V_bond_orders": [0.54, 0.52, 0.48]}, {"donor": "O", "B3LYP-D4_lengths_Å": [1.614], "ωB97M-V_bond_orders": [1.92]}, {"donor": "OH", "B3LYP-D4_lengths_Å": [1.855], "ωB97M-V_bond_orders": [0.82]}, {"donor": "H₂O", "B3LYP-D4_lengths_Å": [2.308], "ωB97M-V_bond_orders": [0.17]}], "ωB97M-V_charges_e": {"Ru": 2.02, "F, on average": -0.56, "O": -0.21, "H₂O": 0.13, "OH": -0.26}, "most_positive_proton": {"on": "O", "ωB97M-V_charge_e": 0.436, "B3LYP-D4_bond_length_Å": 0.973}, "ωB97M-V_levels_eV": {"highest filled": -11.489, "lowest empty": -3.037}, "ωB97M-V_dipole_D": 5.43, "ωB97M-V_SMD_solvation_energy_kJ_per_mol": -74.2, "B3LYP-D4_zero_point_energy_kJ_per_mol": 130.0, "symmetry_number": 1, "searched": {"relaxations by the learned potential": 352, "constitutions ranked by DFT": 16, "forms that DFT began to relax": 18}, "other_forms": [{"form": "[RuOF₃(OH)]", "spin": "singlet", "shape": "trigonal bipyramidal", "donors": {"F": 3, "O": 1, "OH": 1}, "free_energy_above_it_with_no_outer_waters_kJ_per_mol": {"ωB97M-V": -4.3, "PBE0-D3(BJ)": -10.1, "r²SCAN-D4": 2.0, "LC-ωPBE-D3(BJ)": -10.1}}, {"form": "[RuOF₃(OH)(H₂O)]", "spin": "triplet", "shape": "octahedral", "donors": {"F": 3, "O": 1, "H₂O": 1, "OH": 1}, "free_energy_above_it_with_no_outer_waters_kJ_per_mol": {"ωB97M-V": 19.9, "PBE0-D3(BJ)": 0.9, "r²SCAN-D4": -8.6, "LC-ωPBE-D3(BJ)": 7.5}}], "forms_compared_with_outer_waters": {"about": "Each is from its own search, and as DFT left it. Their free energies are by ωB97M-V and the learned potential's vibrations, and are unsure by about 10 kJ/mol. ", "forms": [{"form": "[RuOF₃(OH)(H₂O)]", "spin": "singlet", "shape": "octahedral", "donors": {"F": 3, "O": 1, "H₂O": 1, "OH": 1}, "free_energy_kJ_per_mol": 0}, {"form": "[RuOF₃(OH)]", "spin": "singlet", "shape": "trigonal bipyramidal", "donors": {"F": 3, "O": 1, "OH": 1}, "free_energy_kJ_per_mol": 28}]}, "its_clusters_with_outer_waters": [{"hydrogen_bonds_given_to_the_outer_waters": 3, "hydrogen_bonds_taken_from_them": 2, "ωB97M-V_charge_on_them_e": 0.24, "B3LYP-D4_bonds_to_the_centre_Å": {"F": [1.903, 1.932, 1.956], "O": [1.626], "OH": [1.836], "H₂O": [2.148]}, "ωB97M-V_chemical_potential_less_that_with_no_outer_waters_kJ_per_mol": -2.7}]}, {"species": "HF", "spin": "singlet", "most_positive_proton": {"on": "F", "ωB97M-V_charge_e": 0.511, "B3LYP-D4_bond_length_Å": 0.936}, "ωB97M-V_most_negative_donor's_charge_e": -0.51, "ωB97M-V_levels_eV": {"highest filled": -14.327, "lowest empty": 2.126}, "ωB97M-V_dipole_D": 2.17, "ωB97M-V_SMD_solvation_energy_kJ_per_mol": -17.9, "B3LYP-D4_zero_point_energy_kJ_per_mol": 23.4, "symmetry_number": 1, "searched": {"relaxations by the learned potential": 88, "constitutions ranked by DFT": 1, "forms that DFT began to relax": 1}, "its_clusters_with_outer_waters": [{"hydrogen_bonds_given_to_the_outer_waters": 1, "hydrogen_bonds_taken_from_them": 2, "ωB97M-V_charge_on_them_e": 0.17, "ωB97M-V_chemical_potential_less_that_with_no_outer_waters_kJ_per_mol": -12.1}, {"hydrogen_bonds_given_to_the_outer_waters": 1, "hydrogen_bonds_taken_from_them": 1, "ωB97M-V_charge_on_them_e": 0.16, "ωB97M-V_chemical_potential_less_that_with_no_outer_waters_kJ_per_mol": -9.1}, {"hydrogen_bonds_given_to_the_outer_waters": 1, "hydrogen_bonds_taken_from_them": 2, "ωB97M-V_charge_on_them_e": 0.17, "ωB97M-V_chemical_potential_less_that_with_no_outer_waters_kJ_per_mol": -8.6}]}, {"species": "[RuOF₄(H₂O)]", "spin": "triplet", "spins_tried": ["triplet", "singlet"], "ωB97M-V_⟨S²⟩": 2.03, "coordination_number": 6, "shape": "octahedral", "opposite_each_other": ["F and F", "F and F", "H₂O and O"], "bonds_to_the_centre": [{"donor": "F", "B3LYP-D4_lengths_Å": [1.848, 1.849, 1.891, 1.892], "ωB97M-V_bond_orders": [0.62, 0.62, 0.56, 0.56]}, {"donor": "O", "B3LYP-D4_lengths_Å": [1.667], "ωB97M-V_bond_orders": [1.82]}, {"donor": "H₂O", "B3LYP-D4_lengths_Å": [2.212], "ωB97M-V_bond_orders": [0.2]}], "ωB97M-V_charges_e": {"Ru": 2.12, "F, on average": -0.51, "H₂O": 0.16, "O": -0.24}, "ωB97M-V_spin_on_the_centre": 1.42, "most_positive_proton": {"on": "O", "ωB97M-V_charge_e": 0.448, "B3LYP-D4_bond_length_Å": 0.974}, "ωB97M-V_levels_eV": {"highest filled": -11.826, "lowest empty": -3.847}, "ωB97M-V_dipole_D": 4.62, "ωB97M-V_SMD_solvation_energy_kJ_per_mol": -56.0, "B3LYP-D4_zero_point_energy_kJ_per_mol": 96.5, "symmetry_number": 4, "searched": {"relaxations by the learned potential": 352, "constitutions ranked by DFT": 14, "forms that DFT began to relax": 16}, "other_forms": [{"form": "[RuOF₄(H₂O)]", "spin": "singlet", "shape": "octahedral", "donors": {"F": 4, "O": 1, "H₂O": 1}, "free_energy_above_it_with_no_outer_waters_kJ_per_mol": {"ωB97M-V": -11.6, "PBE0-D3(BJ)": 7.6, "r²SCAN-D4": 17.4, "LC-ωPBE-D3(BJ)": 1.5}}, {"form": "[RuOF₄]", "spin": "singlet", "shape": "square pyramidal", "donors": {"F": 4, "O": 1}, "free_energy_above_it_with_no_outer_waters_kJ_per_mol": {"ωB97M-V": -0.6, "PBE0-D3(BJ)": 12.2, "r²SCAN-D4": 33.7, "LC-ωPBE-D3(BJ)": 7.2}}], "B3LYP-D4_harmonic_wavenumbers_cm⁻¹": "48i 149 160 199 226 238 247 275 282 313 330 503 546 601 622 635 698 981 1583 3712 3786", "B3LYP-D4_atoms_Å": "Ru 0.000 0.000 0.000; F -0.573 1.382 -1.158; F 0.059 -1.160 -1.438; F 0.627 1.272 1.185; F 0.769 -1.348 1.081; O 2.047 0.349 -0.764; O -1.537 -0.270 0.585; H 2.417 1.233 -0.591; H 2.183 0.179 -1.713", "forms_compared_with_outer_waters": {"about": "Each is from its own search, and as DFT left it. Their free energies are by ωB97M-V and the learned potential's vibrations, and are unsure by about 10 kJ/mol. ", "forms": [{"form": "[RuOF₄(H₂O)]", "spin": "triplet", "shape": "octahedral", "donors": {"F": 4, "H₂O": 1, "O": 1}, "free_energy_kJ_per_mol": 0}, {"form": "[RuOF₄(H₂O)]", "spin": "singlet", "shape": "octahedral", "donors": {"F": 4, "O": 1, "H₂O": 1}, "free_energy_kJ_per_mol": 8}]}, "its_clusters_with_outer_waters": [{"hydrogen_bonds_given_to_the_outer_waters": 2, "hydrogen_bonds_taken_from_them": 2, "ωB97M-V_charge_on_them_e": 0.31, "B3LYP-D4_bonds_to_the_centre_Å": {"F": [1.881, 1.884, 1.893, 1.914], "O": [1.693], "H₂O": [1.989]}, "ωB97M-V_chemical_potential_less_that_with_no_outer_waters_kJ_per_mol": -2.0}], "the_first_cluster's_B3LYP-D4_atoms_Å": "Ru 0.000 0.000 0.000; F -1.397 1.024 0.762; F -0.334 0.803 -1.705; F 0.474 -0.634 1.710; F 1.548 -0.810 -0.699; O 1.126 1.596 0.376; O -1.054 -1.275 -0.361; H 0.982 2.229 1.249; H 1.702 2.074 -0.354; O 3.825 4.943 2.711; H 2.980 5.288 2.340; H 3.621 4.003 2.944; O 3.850 0.659 1.506; H 4.071 -0.281 1.595; H 2.954 0.676 1.125; O 1.952 5.417 -1.117; H 2.195 4.470 -1.262; H 2.751 5.919 -1.338; O 5.019 2.292 -0.464; H 5.267 3.150 -0.039; H 4.758 1.698 0.272; O 4.431 5.498 5.339; H 4.234 5.419 4.372; H 5.310 5.903 5.387; O 3.187 2.416 3.533; H 3.605 2.398 4.429; H 3.564 1.694 2.985; O 5.569 4.754 0.622; H 4.966 4.853 1.403; H 6.464 4.861 0.977; O 1.402 5.554 1.521; H 0.818 6.305 1.708; H 1.573 5.566 0.540; O 4.277 2.826 6.008; H 5.166 2.466 6.149; H 4.413 3.792 5.840; O 0.839 3.026 2.357; H 1.632 2.816 2.913; H 0.968 3.966 2.067; O 2.546 2.756 -1.352; H 2.378 2.288 -2.208; H 3.498 2.581 -1.096; O 1.723 1.360 -3.543; H 0.962 1.011 -3.041; H 2.260 0.581 -3.755"}], "notes_on_the_results": {"doubts": ["[RuOF₃(OH)(H₂O)]: In a cluster with outer waters: Its closed shell is unstable: letting the spins polarise lowers PBE0's energy by 0.02 eV in a small basis, but the energies are the closed shell's.", "[RuOF₄(H₂O)]: In a cluster with outer waters: Its ⟨S²⟩ is 2.21 in ωB97M-V, against a pure state's 2."]}, "run_times": ["a search by a learned potential (OrbMol-v2, with a cheap continuum), with single points and forces by B3LYP-D4 in C-PCM water in PySCF, 4 runs (12 to 13 atoms): 121 to 758 s each on 8 vCPUs (AMD EPYC, Intel Xeon).", "relaxation of the likeliest forms by B3LYP-D4 in C-PCM water, in PySCF, 2 runs (9 to 13 atoms): 464 to 507 s each on 8 vCPUs (AMD EPYC, Intel Xeon).", "relaxation of the likeliest forms by B3LYP-D4 in C-PCM water, in PySCF, 4 runs (2 to 10 atoms): 16 to 330 s each on 4 vCPUs (AMD EPYC).", "a search by a learned potential (OrbMol-v2, with a cheap continuum), with single points by B3LYP-D4 in C-PCM water in PySCF, 2 runs (2 to 3 atoms): 18 to 21 s each on 8 vCPUs (AMD EPYC).", "vibrations by B3LYP-D4 in C-PCM water, in PySCF, 7 runs (2 to 10 atoms): 5 to 265 s each on 4 vCPUs (AMD EPYC).", "def2-TZVPD single points in PySCF, in four functionals in SMD water, and in ωB97M-V also in C-PCM and a vacuum, 13 runs (2 to 10 atoms): 9 to 435 s each on 4 vCPUs (AMD EPYC, Intel Xeon).", "vibrations by B3LYP-D4 in C-PCM water, in PySCF (10 atoms): 159 s on 16 vCPUs (AMD EPYC).", "a search of outer waters by a learned potential (OrbMol-v2, with a cheap continuum), 8 runs (38 to 46 atoms): 374 to 834 s each on 32 vCPUs (AMD EPYC, Intel Xeon).", "relaxation with outer waters by B3LYP-D4 in C-PCM water, in PySCF, 13 runs (38 to 46 atoms): 313 to 3,479 s each on 16 vCPUs (AMD EPYC, Intel Xeon).", "a search of outer waters by a learned potential (OrbMol-v2, with a cheap continuum), with a closed-shell stand-in for the centre, 5 runs (43 to 46 atoms): 673 to 1,104 s each on 32 vCPUs (AMD EPYC, Intel Xeon).", "def2-TZVPD single points in PySCF, in three functionals in SMD water, 4 runs (43 to 46 atoms): 985 to 1,507 s each on 16 vCPUs (AMD EPYC).", "vibrations with outer waters by B3LYP-D4 in C-PCM water, in PySCF, 7 runs (38 to 46 atoms): 856 to 2,436 s each on 32 vCPUs (AMD EPYC, Intel Xeon).", "def2-TZVPD single points in PySCF, in three functionals in SMD water, 3 runs (38 atoms): 551 to 857 s each on 8 vCPUs (AMD EPYC, Intel Xeon)."]}